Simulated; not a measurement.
{"formula": "La2Zn3In2", "space_group": "C2/m", "property": "electric field gradients and quadrupole couplings", "method": {"name": "r²SCAN", "program": "dft", "known_error": "In our tests on 74 crystals, 83 quadrupole couplings of various elements lay typically 10% from the measured ones, and within 25% four times in five, though small ones can be far off."}, "notes": ["The gradients are for atoms at rest. Vzz is the tensor's principal value of largest size. A coupling is the size of eQVzz/h, for the isotope's tabulated quadrupole moment Q (Stone, IAEA, INDC(NDS)-0833, 2021). A site's number counts its element's sites in the structure's order.", "Spin–orbit coupling is left out, which can move the gradients at and beside In. In our tests it moved some heavy elements' by next to nothing, and Bi's in Bi₂Se₃ by over half."], "caution": "Some of these results are doubtful; see the notes after them.", "values": {"sites": {"La": {"Vzz_1e21_V_per_m2": 3.82, "asymmetry": 0.68, "isotope": "139La", "quadrupole_coupling_size_MHz": 19.0, "highest_NQR_line_MHz": 3.88}, "Zn1": {"Vzz_1e21_V_per_m2": 2.88, "asymmetry": 0.94, "isotope": "67Zn", "quadrupole_coupling_size_MHz": 8.51, "highest_NQR_line_MHz": 2.27}, "Zn2": {"Vzz_1e21_V_per_m2": 2.35, "asymmetry": 0.57, "isotope": "67Zn", "quadrupole_coupling_size_MHz": 6.93, "highest_NQR_line_MHz": 1.97}, "In": {"Vzz_1e21_V_per_m2": -14.6, "asymmetry": 0.52, "Vzz_axis": "at 56° to its shortest bond (to Zn)", "isotope": "115In", "quadrupole_coupling_size_MHz": 272, "highest_NQR_line_MHz": 44.3}}}, "structure": {"cell": {"a": 11.479, "b": 4.597, "c": 6.938, "beta": 114.47}, "sites": [["La", "4i", 0.3496, 0, 0.2316], ["Zn", "2a", 0, 0, 0], ["Zn", "4i", 0.0758, 0, 0.4071], ["In", "4i", 0.3464, 0, 0.7292]], "relaxed_in": "r²SCAN", "starting_structure": "a calculated one from the Alexandria database"}, "ground_state": {"method": "r²SCAN", "program": "dft", "energy_above_hull_meV_per_atom": 62, "magnetic_order": "none"}, "notes_on_the_results": {"notes": ["By Löwdin's projections, In's p orbital along the axis of Vzz holds 1.02 electrons, and the two across it 0.88 each on average. These counts move charge from anions to cations, so they compare only between sites with like neighbours, and to about 0.03 electron. In our tests an imbalance of under 0.2 electron followed the gradient poorly.", "At La, Zn1 and Zn2, a coarser mesh of k-points may change the gradient by up to a quarter, or by 0.04 × 10²¹ V/m² where it is small.", "Where the asymmetry is near 1, Vzz's sign and axis say little."]}, "run_times": {"this_property": ["r²SCAN single point with electric field gradients, 2 runs (7 atoms): 18 s (1,152 k-points) and 34 s (2,592 k-points) on 16 vCPUs (AMD EPYC).", "r²SCAN single point (7 atoms, 525 k-points): 45 s on 4 vCPUs (AMD EPYC).", "Together these used 17 vCPU-minutes."]}}